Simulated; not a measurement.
{"formula": "Rb2CaUTe4", "space_group": "P2/m", "property": "magnetic ordering temperature, exchange couplings and magnons", "method": {"name": "r²SCAN+rVV10 fit to collinear orders' energies, with a classical Monte Carlo", "program": "The DFT code and UppASD 6.0.2", "known_error": "Our tests had too few crystals with such spins to give its error."}, "notes": ["These values belong to the calculated collinear order, which may well not be the real one, and another order would have others.", "The couplings are from the energies of collinear orders, with the relaxed crystal held. 16 runs were made, in cells of up to 32 atoms. The k-meshes have 20 to 48 points.", "The Curie–Weiss temperature is much rougher than an ordering temperature, and can have the wrong sign where couplings compete.", "With the same couplings, quantum spins S would have mean-field and Curie–Weiss temperatures (S + 1)/S times as large as these classical ones.", "The remaining notes are on the crystal's structure and ground state.", "A partly filled 5f shell has several states in r²SCAN, and a calculation can end in one that is up to 0.1 eV per atom above the lowest, with another gap and another ranking of the magnetic orders.", "The ground state's moments on uranium are the spins alone, without the orbital moments that spin–orbit coupling brings. The real moments on uranium, and their order, may be quite different, or they may vanish.", "With moments on an open 5f shell, the gap in r²SCAN+rVV10 was typically one to two thirds of HSE06's in our tests, both without spin–orbit coupling, which may narrow them.", "r²SCAN+rVV10 can choose the wrong magnetic order, or give one to a crystal that really has none."], "caution": "Some of these results are doubtful; see the notes after them.", "structure": {"cell": {"a": 7.853, "b": 4.617, "c": 8.792, "beta": 107.48}, "sites": [["Rb", "1a", 0, 0, 0], ["Rb", "1e", 0.5, 0.5, 0], ["Ca", "1f", 0, 0.5, 0.5], ["U", "1g", 0.5, 0, 0.5], ["Te", "2m", 0.2474, 0, 0.7022], ["Te", "2n", 0.2734, 0.5, 0.297]], "relaxed_in": "r²SCAN+rVV10", "starting_structure": "a calculated one from the Alexandria database"}, "values": {"neel_temperature_K": null}, "ground_state": {"method": "r²SCAN+rVV10", "program": "dft", "energy_above_hull_meV_per_atom": 0, "magnetic_order": "antiferromagnetic"}, "notes_on_the_results": {"notes": ["The fit is too poor for any of the figures below to be given as a value. Such a misfit comes from couplings of more than two spins, from orbitals that are filled differently in different orders, or from longer couplings than could be fitted.", "They are fitted to E = −Σ J e·e over pairs of unit vectors, so a positive J favours parallel spins. There are 5 couplings, out to 9.2 Å, which take in those of longer bonds. Of the couplings, 3 are too small to tell from none, and taken as none. The fit misses the energies by 1.2 meV per spin, where those energies span 15 meV per spin. The spins are U 2.0 μB, by the orders' net moments. Spin–orbit coupling is left out, and the functional describes the f moments of U badly, so what follows may be far from the truth.", "The chief couplings in meV, each with the first atom's number of such neighbours and how their spins lie: U–U +4.92 (2 at 4.62 Å, opposed), −0.94 (4 at 9.11 Å, opposed).", "All of one atom's couplings add up to: U −6.08 meV. In such a sum each counts as positive where it favours this order. In the model, parallel spins lie 6.1 meV per spin below this order, with the structure held.", "Cooled in UppASD, the model ends in a spiral or canted state, 9.8 meV per spin below this order. In that state the U–U pairs at 4.62 Å that are opposed in this order have a mean cosine of +1.00.", "In a classical Monte Carlo (UppASD) the cooled state orders at 22 K, against 53 K in mean field. That state isn't the collinear order that was calculated. In one direction its order has next to no stiffness, since its layers or chains are hardly coupled or since couplings cancel, and a lone layer or chain of such spins never quite orders. So the Monte Carlo's figure is only an estimate: the temperature at which the order spreads across the finite sample that was simulated, or across one of its layers. Whether and where the real crystal orders would depend on its anisotropy and on quantum fluctuations, which are left out. The Curie–Weiss temperature is +24 K for these classical spins.", "The remaining notes are on the crystal's structure and ground state.", "The ground state's band edges weren't searched for again with spin–orbit coupling, so its gap with that may be too wide."]}, "run_times": {"this_property": ["r²SCAN+rVV10 single point, 16 runs (spin-polarised): from 20 s (16 atoms, 36 k-points) to 75 s (32 atoms, 20 k-points) on 16 vCPUs (Intel Xeon), summing to 11 min.", "UppASD, classical Heisenberg Monte Carlo temperature scan with the model's ground state (4 spins and 12 couplings per cell, supercells of some thousands of spins): 2.5 min on 16 vCPUs (AMD EPYC).", "Together these used 3.5 vCPU-hours."]}}